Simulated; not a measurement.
{"formula": "C16H13N3O4", "space_group": "P-1", "property": "electric field gradients and quadrupole couplings", "method": {"name": "r²SCAN+rVV10", "program": "dft", "known_error": "In our tests on 74 crystals, 83 quadrupole couplings of various elements lay typically 10% from the measured ones, and within 25% four times in five, though small ones can be far off."}, "notes": ["The gradients are for atoms at rest. Vzz is the tensor's principal value of largest size. A coupling is the size of eQVzz/h, for the isotope's tabulated quadrupole moment Q (Stone, IAEA, INDC(NDS)-0833, 2021). A site's number counts its element's sites in the structure's order.", "Our tests had no ²H, and no ¹⁴N in a molecule. Where water or a CH₃, NH₃ or NH₄ group turns, a measured coupling is an average, and can be far smaller."], "caution": "Some of these results are doubtful; see the notes after them.", "values": {"sites": {"C1": {"Vzz_1e21_V_per_m2": 2.95, "asymmetry": 0.05}, "C2": {"Vzz_1e21_V_per_m2": 3.1, "asymmetry": 0.23}, "C3": {"Vzz_1e21_V_per_m2": -3.77, "asymmetry": 0.08}, "C4": {"Vzz_1e21_V_per_m2": 3.33, "asymmetry": 0.1}, "C5": {"Vzz_1e21_V_per_m2": 2.87, "asymmetry": 0.29}, "C6": {"Vzz_1e21_V_per_m2": -3.07, "asymmetry": 0.68}, "C7": {"Vzz_1e21_V_per_m2": 3.43, "asymmetry": 0.26}, "C8": {"Vzz_1e21_V_per_m2": -2.43, "asymmetry": 0.57}, "C9": {"Vzz_1e21_V_per_m2": -1.16, "asymmetry": 0.5}, "C10": {"Vzz_1e21_V_per_m2": -3.09, "asymmetry": 0.24}, "C11": {"Vzz_1e21_V_per_m2": -0.85, "asymmetry": 0.82}, "C12": {"Vzz_1e21_V_per_m2": 1.04, "asymmetry": 0.33}, "C13": {"Vzz_1e21_V_per_m2": -0.94, "asymmetry": 0.95}, "C14": {"Vzz_1e21_V_per_m2": -0.65, "asymmetry": 0.67}, "C15": {"Vzz_1e21_V_per_m2": 4.9, "asymmetry": 0.23}, "C16": {"Vzz_1e21_V_per_m2": -4.42, "asymmetry": 0.08}, "H1": {"Vzz_1e21_V_per_m2": 2.86, "asymmetry": 0.06, "isotope": "2H", "quadrupole_coupling_size_MHz": 0.198, "highest_NQR_line_MHz": 0.152}, "H2": {"Vzz_1e21_V_per_m2": 2.83, "asymmetry": 0.06, "isotope": "2H", "quadrupole_coupling_size_MHz": 0.196, "highest_NQR_line_MHz": 0.15}, "H3": {"Vzz_1e21_V_per_m2": 2.86, "asymmetry": 0.06, "isotope": "2H", "quadrupole_coupling_size_MHz": 0.197, "highest_NQR_line_MHz": 0.151}, "H4": {"Vzz_1e21_V_per_m2": 2.8, "asymmetry": 0.04, "isotope": "2H", "quadrupole_coupling_size_MHz": 0.193, "highest_NQR_line_MHz": 0.147}, "H5": {"Vzz_1e21_V_per_m2": 2.64, "asymmetry": 0.02, "isotope": "2H", "quadrupole_coupling_size_MHz": 0.182, "highest_NQR_line_MHz": 0.138}, "H6": {"Vzz_1e21_V_per_m2": 3.04, "asymmetry": 0.18, "isotope": "2H", "quadrupole_coupling_size_MHz": 0.21, "highest_NQR_line_MHz": 0.167}, "H7": {"Vzz_1e21_V_per_m2": 2.75, "asymmetry": 0.03, "isotope": "2H", "quadrupole_coupling_size_MHz": 0.19, "highest_NQR_line_MHz": 0.144}, "H8": {"Vzz_1e21_V_per_m2": 2.69, "asymmetry": 0.04, "isotope": "2H", "quadrupole_coupling_size_MHz": 0.186, "highest_NQR_line_MHz": 0.141}, "H9": {"Vzz_1e21_V_per_m2": 2.63, "asymmetry": 0.01, "isotope": "2H", "quadrupole_coupling_size_MHz": 0.182, "highest_NQR_line_MHz": 0.137}, "H10": {"Vzz_1e21_V_per_m2": 2.66, "asymmetry": 0.04, "isotope": "2H", "quadrupole_coupling_size_MHz": 0.184, "highest_NQR_line_MHz": 0.14}, "H11": {"Vzz_1e21_V_per_m2": 3.43, "asymmetry": 0.14, "isotope": "2H", "quadrupole_coupling_size_MHz": 0.237, "highest_NQR_line_MHz": 0.187}, "H12": {"Vzz_1e21_V_per_m2": 2.88, "asymmetry": 0.04, "isotope": "2H", "quadrupole_coupling_size_MHz": 0.199, "highest_NQR_line_MHz": 0.151}, "H13": {"Vzz_1e21_V_per_m2": 2.69, "asymmetry": 0.03, "isotope": "2H", "quadrupole_coupling_size_MHz": 0.186, "highest_NQR_line_MHz": 0.141}, "O1": {"Vzz_1e21_V_per_m2": -22.7, "asymmetry": 0.62, "isotope": "17O", "quadrupole_coupling_size_MHz": 14.0, "highest_NQR_line_MHz": 3.95}, "O2": {"Vzz_1e21_V_per_m2": -22.3, "asymmetry": 0.67, "isotope": "17O", "quadrupole_coupling_size_MHz": 13.8, "highest_NQR_line_MHz": 3.85}, "O3": {"Vzz_1e21_V_per_m2": -16.5, "asymmetry": 0.09, "isotope": "17O", "quadrupole_coupling_size_MHz": 10.2, "highest_NQR_line_MHz": 3.06}, "O4": {"Vzz_1e21_V_per_m2": 16.1, "asymmetry": 0.37, "isotope": "17O", "quadrupole_coupling_size_MHz": 9.99, "highest_NQR_line_MHz": 2.92}, "N1": {"Vzz_1e21_V_per_m2": -6.41, "asymmetry": 0.71, "Vzz_axis": "towards a neighbouring C", "isotope": "14N", "quadrupole_coupling_size_MHz": 3.17, "highest_NQR_line_MHz": 2.94}, "N2": {"Vzz_1e21_V_per_m2": -2.5, "asymmetry": 0.02, "Vzz_axis": "at 61° to its shortest bond (to O)", "isotope": "14N", "quadrupole_coupling_size_MHz": 1.23, "highest_NQR_line_MHz": 0.932}, "N3": {"Vzz_1e21_V_per_m2": -7.48, "asymmetry": 0.41, "Vzz_axis": "at 87° to the line to its nearest atom, an H", "isotope": "14N", "quadrupole_coupling_size_MHz": 3.7, "highest_NQR_line_MHz": 3.15}}}, "structure": {"cell": {"a": 8.81, "b": 8.921, "c": 9.414, "alpha": 70.32, "beta": 75.85, "gamma": 75.57}, "sites": [["C", "2i", 0.0142, 0.2788, 0.4357], ["C", "2i", 0.0164, 0.0566, 0.7271], ["C", "2i", 0.076, 0.6547, 0.0539], ["C", "2i", 0.1015, 0.6959, 0.4404], ["C", "2i", 0.1029, 0.8074, 0.2946], ["C", "2i", 0.1329, 0.0352, 0.6023], ["C", "2i", 0.1337, 0.1421, 0.4559], ["C", "2i", 0.2087, 0.6343, 0.1186], ["C", "2i", 0.2304, 0.7763, 0.1607], ["C", "2i", 0.3118, 0.4884, 0.1463], ["C", "2i", 0.3267, 0.3197, 0.6701], ["C", "2i", 0.3596, 0.4522, 0.7208], ["C", "2i", 0.3944, 0.744, 0.1969], ["C", "2i", 0.3717, 0.1535, 0.7817], ["C", "2i", 0.4602, 0.8805, 0.1918], ["C", "2i", 0.4848, 0.5943, 0.2269], ["H", "2i", 0.011, 0.365, 0.3227], ["H", "2i", 0.0185, 0.9663, 0.8378], ["H", "2i", 0.1933, 0.5881, 0.4567], ["H", "2i", 0.2243, 0.1169, 0.3619], ["H", "2i", 0.2185, 0.8859, 0.0632], ["H", "2i", 0.2087, 0.3479, 0.0769], ["H", "2i", 0.2006, 0.3416, 0.6633], ["H", "2i", 0.2663, 0.4797, 0.8143], ["H", "2i", 0.2949, 0.1455, 0.8941], ["H", "2i", 0.3608, 0.5668, 0.6289], ["H", "2i", 0.3852, 0.2527, 0.1438], ["H", "2i", 0.3578, 0.0555, 0.7445], ["H", "2i", 0.3952, 0.3218, 0.5558], ["O", "2i", 0.2678, 0.8102, 0.7598], ["O", "2i", 0.3556, 0.8668, 0.5155], ["O", "2i", 0.3832, 0.0192, 0.1581], ["O", "2i", 0.441, 0.465, 0.2119], ["N", "2i", 0.0374, 0.321, 0.9989], ["N", "2i", 0.2605, 0.8939, 0.6274], ["N", "2i", 0.3039, 0.3557, 0.116]], "relaxed_in": "r²SCAN+rVV10", "starting_structure": "a measured one from the Crystallography Open Database"}, "ground_state": {"method": "r²SCAN+rVV10", "program": "dft", "energy_above_hull_meV_per_atom": 327, "magnetic_order": "none"}, "notes_on_the_results": {"notes": ["By Löwdin's projections, N1's p orbital along the axis of Vzz holds 1.47 electrons, and the two across it 1.16 each on average; N2's p orbital along the axis of Vzz holds 1.13 electrons, and the two across it 1.06 each on average; N3's p orbital along the axis of Vzz holds 1.65 electrons, and the two across it 1.29 each on average. These counts move charge from anions to cations, so they compare only between sites with like neighbours, and to about 0.03 electron. In our tests such counts followed large changes of a gradient, but not always those of about 10%.", "Where the asymmetry is near 1, Vzz's sign and axis say little.", "The remaining notes are on the crystal's structure and ground state.", "Its volume ends 7% smaller than in the measured structure from which it began. The calculation leaves out thermal and zero-point expansion.", "In our tests on crystals of molecules, so narrow a gap in r²SCAN+rVV10 was typically 25 to 40% narrower than HSE06's, which may itself be too narrow."]}, "run_times": {"this_property": ["r²SCAN+rVV10 single point with electric field gradients (72 atoms, 72 k-points): 46 s on 16 vCPUs (Intel Xeon).", "r²SCAN+rVV10 single point (72 atoms, 72 k-points): 1.7 min on 16 vCPUs (Intel Xeon).", "Together these used 39 vCPU-minutes."]}}